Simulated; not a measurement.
{"step": "Ta(NH2)Br3* + H* → Ta(NH2)Br2* + HBr*", "face": "ε-TaN(10-11)", "about": "Part of a network of reactions for the thermal atomic layer deposition of TaN on itself. The slab was cut from the crystal at rev-vdW-DF2's lattice (a = 5.210, c = 2.913 Å), and is 9.2 Å thick, with its lowest 58% of atoms held and N outermost. In rev-vdW-DF2 it had the lowest surface energy of 12 endings with the film's own formula, of 4 low-index faces that aren't polar, each in its smallest cell. In rev-vdW-DF2's tests of this slab with Cl, CO and an adatom, a finer k-mesh than the energies' moved an energy of adsorption by up to 0.02 eV (0.7%), a wider cell (where the site was the same) by 0.006 eV (0.3%), and more held layers by 0.03 eV (1.1%), where the percentages are of those energies' mean size. Vibrations are taken on a rigid slab, so by the reduced mass the stretch of a bond to one of its N, other than H's, can be a quarter or more too low. The film is taken to be this form of the crystal, though it may grow in another, or be amorphous.", "method": "Plane-wave PAW DFT in our DFT code. rev-vdW-DF2 made the structures and vibrations, from starts that learned potentials proposed, and r²SCAN+rVV10, optB88-vdW and RPBE are single points on those structures. optB88-vdW is close kin to rev-vdW-DF2, so their agreement shows little, and RPBE has no dispersion, so it binds large fragments too weakly. A star marks what is adsorbed. Each fragment is alone in its cell on a clean face, where a film that grows is crowded and rough. Energies are electronic, with no zero-point energy unless they say so. The slab is Ta48N48, with its lowest 56 atoms held, in a cell of 1.12 nm² by 27.5 Å, with a dipole correction. Its k-mesh is 2×2 shifted for structures and 3×3 shifted for energies, which are extrapolated from a Gaussian smearing of 0.2 eV. Each energy had a search for lower electronic states. rev-vdW-DF2's also tested for a magnet, and the other methods have spin only where it found one. Wavenumbers are with the slab held still, so by the reduced mass the stretch of a bond to one of its atoms is too low, by up to about half where that atom is much the lighter. Reactants and products are each at their lowest found, and apart, from runs that aren't among those timed here. Atoms count as bonded within 1.22 times the sum of their covalent radii plus 0.1 Å, and hollows of different stacking aren't told apart.", "search": "The learned potential PET-MAD began 36 scans and 80 guesses with the bonds half made, and refined the lowest. Another learned potential climbed from 32 copies of the lowest tops. DFT tried 1 of the lowest paths, and a lower one may exist. Moves between sites and conformers are taken to be faster than the step. One calculator jumped between all these structures, which is the likely cause of any warning on its trajectory's energy.", "known_errors": ["Against 15 barriers of small molecules on Ru, Rh, Ir and NiAl, derived from measurements (three are those of functionals that match molecular beams, one of them RPBE), the mean absolute error was 0.41 eV (46% of the mean size) in rev-vdW-DF2, 0.50 (55%) in r²SCAN+rVV10, 0.35 (39%) in optB88-vdW and 0.16 (18%) in RPBE. On average rev-vdW-DF2 put the 7 from the gas 0.56 eV (77%) too low, the 5 splittings on the surface 0.29 eV (31%) too low and the 3 recombinations 0.28 eV (22%) too high. In rev-vdW-DF2, 29 differences between them of over 0.2 eV (0.87 on average) were 58% off, and 86% had the right sign. So rev-vdW-DF2 missed our pass mark (0.2 eV and 25%, with differences under 50% off and 85% right in sign). RPBE met it. Trends between faces are barely tested. No measured case had a halogen, a precursor or a large ligand, or was on Mo or a silicide.", "In all 26 whole reactions that were checked against tabulated enthalpies (of metal halides, carbonyls and RuO₄), all four methods put the way from the gaseous precursor to the film too far uphill, by a mean 1.6 to 1.9 eV a molecule (47% to 57% of the mean size). Their spread doesn't show this error, and how it's shared among the steps is unknown.", "A random 162 steps were searched again on PET-MAD alone, about three times as hard and from another seed. In rev-vdW-DF2 its top was over 0.1 eV lower (about 14% of a typical barrier) in 24, and that much higher in 11. Only 10 of the lower ones were converged saddles that lead to the products, and those were at most 0.5 eV lower.", "As a test of the program alone, VASP made r²SCAN+rVV10 single points on the same structures for 1099 steps of smaller fragments without spin. Its barriers differed from our DFT code's by a mean 0.004 eV (0.6% of their mean size), and by at most 0.03."], "outcome": "On the lowest proposed path DFT couldn't converge this step's saddle, so the barrier is only an estimate, which may be too high or too low. The top is no stationary point: DFT relaxed it with its reacting coordinates held where PET-MAD's path was highest, and with springs on any other bond within the adsorbate that was about to part. ", "reaction_energy_eV": {"rev-vdW-DF2": 2.11, "r²SCAN+rVV10": 2.24, "optB88-vdW": 2.14, "RPBE": 1.81, "range": "0.43 eV, 21% of their mean size (0.13 eV without RPBE)", "signs": "agree"}, "in_rev-vdW-DF2": {"apart": {"Ta(NH2)Br3*": "Ta to 1 N and 4 Ta; Br to 1 Ta (×2); Br to 2 Ta; N to 1 Ta", "H*": "H to 2 Ta", "Ta(NH2)Br2*": "Ta to 1 N and 3 Ta; Br to 1 Ta; N to 1 Ta", "HBr*": "Br to 1 Ta"}, "at_the_top": {"bonds_to_the_slab_Å": {"Ta1–N(s)": [1.97, 2.28], "Ta1–Ta(s)": [2.81, 2.86], "Br2–Ta(s)": [2.68], "Br3–Ta(s)": [2.62], "N5–N(s)": [1.49], "H8–Ta(s)": [2.1]}, "own_bonds_Å": {"Ta1–Br3": 3.14, "Ta1–Br4": 2.45, "Ta1–N5": 2.15, "N5–H6": 1.03, "N5–H7": 1.05, "Br2–H8": 1.46}, "bader_charge_e": 0.1, "bader_charges_e": {"Ta1": 1.54, "Br2": -0.27, "Br3": -0.58, "Br4": -0.54, "N5": -0.84, "H6": 0.39, "H7": 0.45, "H8": -0.05}, "work_function_eV": {"clean": 4.28, "with_it": 4.31}, "d_band_centre_of_the_bonded_atoms_when_clean_eV": 0.83, "largest_move_of_a_slab_atom_Å": 1.68, "wavenumbers_cm-1": "501i 121i 28 30 51 57 74 87 88 117 145 174 221 258 431 466 560 721 1047 1146 1524 1892 2929 3358", "structure_Å": "Ta1 0.00 0.00 1.52; Br2 -2.39 4.69 1.99; Br3 2.49 1.88 1.78; Br4 -1.01 0.73 3.63; N5 0.87 -1.95 1.76; H6 1.44 -2.17 2.58; H7 0.42 -2.81 1.36; H8 -1.53 4.08 0.98; Ta(s) 1.39 0.01 -0.98; N(s) 1.72 -1.28 0.74; Ta(s) -1.90 0.25 -0.53; N(s) -0.08 1.22 -0.02; Ta(s) -1.91 5.49 -0.53; Ta(s) 3.41 2.88 -0.46"}}, "notes_on_the_results": {"doubts": ["The top moves an atom of the slab by 1.68 Å, so it doesn't simply lie on the face as that was cut."]}, "run_times": ["a search for a fragment's poses with the learned potential PET-MAD (103 atoms): 749 s on 16 vCPUs (AMD EPYC).", "a search for a step's saddles with the learned potential PET-MAD (104 atoms): 3,895 s on 16 vCPUs (Intel Xeon).", "rev-vdW-DF2 search for a saddle and its ends in our DFT code, with the learned potential PET-MAD choosing the steps (104 atoms): 2,164 s on 16 vCPUs (Intel Xeon).", "rev-vdW-DF2 relaxation of a slab in our DFT code (96 atoms): 72 s on 16 vCPUs (AMD EPYC).", "rev-vdW-DF2 single point on a slab in our DFT code, with a search for lower electronic states, 3 runs (96 to 104 atoms): 88 to 1,169 s each on 16 vCPUs (AMD EPYC, Intel Xeon).", "r²SCAN+rVV10 single point on a slab in our DFT code, with a search for lower electronic states, 2 runs (96 to 104 atoms): 280 to 1,068 s each on 16 vCPUs (AMD EPYC, Intel Xeon).", "optB88-vdW single point on a slab in our DFT code, with a search for lower electronic states, 2 runs (96 to 104 atoms): 127 to 162 s each on 16 vCPUs (Intel Xeon).", "RPBE single point on a slab in our DFT code, with a search for lower electronic states, 2 runs (96 to 104 atoms): 86 to 103 s each on 16 vCPUs (AMD EPYC, Intel Xeon).", "searches for saddles and their ends with a learned potential, and not DFT (104 atoms): 53 s on one shared H100.", "rev-vdW-DF2 force constants of an adsorbate by finite differences in our DFT code, 2 runs (104 atoms): 554 to 594 s each on 16 vCPUs (AMD EPYC)."]}